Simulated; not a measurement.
{"formula": "Ni5Rh2Pt5", "space_group": "C2/m", "property": "magnetic moments under pressure", "method": {"name": "r²SCAN, from cells of slightly less and more volume with the shape and atoms relaxed, at 0 K", "program": "dft", "known_error": "In our tests of r²SCAN on three strongly magnetic metals, the net moment's fall with pressure was within 12% of the measured one in two of them, but three times too small in YFe₂, and in 29 crystals whose d ln m/d ln V was 1 or more, another meta-GGA found no magnetic order in half, and typically differed by a factor of two in the rest."}, "notes": ["The values leave out spin–orbit coupling.", "The remaining notes are on the crystal's structure and ground state.", "The magnetic orders were compared without spin–orbit coupling, which is strong on Rh, and can change which is lowest.", "r²SCAN can give a metal moments that are too large, or that the real one lacks, and can choose the wrong order."], "values": {"log_moment_slope_with_log_volume": 1.09, "hydrostatic_bulk_modulus_GPa": 234}, "structure": {"cell": {"a": 11.459, "b": 3.676, "c": 8.509, "beta": 116.83}, "sites": [["Ni", "2a", 0, 0, 0], ["Ni", "4i", 0.0842, 0, 0.752], ["Ni", "4i", 0.1679, 0, 0.4984], ["Rh", "4i", 0.3346, 0, 0.0036], ["Pt", "2d", 0, 0.5, 0.5], ["Pt", "4i", 0.2543, 0, 0.2565], ["Pt", "4i", 0.4205, 0, 0.7517]], "relaxed_in": "r²SCAN", "starting_structure": "a calculated one from the Alexandria database"}, "ground_state": {"method": "r²SCAN", "program": "dft", "energy_above_hull_meV_per_atom": 33, "magnetic_order": "ferromagnetic"}, "notes_on_the_results": {"notes": ["With 2% less and more volume (steps of 0.02 in ln V), and the shape and atoms relaxed, in the same magnetic order, the pressure changes by +4.93 and −4.45 GPa, which is a bulk modulus of 234 GPa. Each 1% of volume changes a by 0.32%, b by 0.34% and c by 0.34%, and the angles too.", "The integral of the spin density's size, which is 0.82 μB per atom, changes by −2.29% when squeezed and by +2.07% when stretched, so d ln m/d ln V is 1.09. The net moment changes by −0.174 and +0.154 μB per formula unit."]}, "run_times": {"this_property": ["r²SCAN relaxation in a fixed cell, 7 runs (12 atoms, 640 k-points, spin-polarised): from 37 s (2 steps) to 97 s (3 steps) on 16 vCPUs, summing to 6.2 min."]}}